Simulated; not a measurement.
{"formula": "Pd12In3Sb", "space_group": "P4/mmm", "property": "Bader charges", "method": {"name": "r²SCAN, with Bader's analysis of the density", "program": "our DFT code", "known_error": "In our tests on over 100 crystals, our DFT code's and VASP's mean charges of an element differed by 0.01 e in the median, and by about 0.3 e at most, in perchlorates, where our DFT code's match a calculation with all the electrons."}, "notes": ["Sites are numbered by element in the order of the structure's list, and are given only where an element's atoms differ by 0.05 e or more.", "A Bader charge is not an oxidation state: in a salt it's usually smaller, and in an alloy it also counts how the atoms share the space.", "Our own script averages the atoms' charges, and gives any maximum of the density on a bond between two like atoms of a non-metal or metalloid to those atoms.", "Electrons between the atoms, as in an electride, count as an atom's unless the density has a maximum there.", "The values leave out spin–orbit coupling."], "values": {"mean_charges_e": {"Pd": -0.27, "In": 0.85, "Sb": 0.7}, "charges_of_unlike_sites_e": {"Pd1": -0.29, "Pd2": -0.22, "Pd3": -0.29, "Pd4": -0.29, "Pd5": -0.25}, "mean_basin_volumes_Å3": {"Pd": 16.3, "In": 14.7, "Sb": 16.8}}, "structure": {"cell": {"a": 3.992, "c": 16.099}, "sites": [["Pd", "1a", 0, 0, 0], ["Pd", "1b", 0, 0, 0.5], ["Pd", "2g", 0, 0, 0.2516], ["Pd", "4i", 0, 0.5, 0.1249], ["Pd", "4i", 0, 0.5, 0.3759], ["In", "1c", 0.5, 0.5, 0], ["In", "2h", 0.5, 0.5, 0.248], ["Sb", "1d", 0.5, 0.5, 0.5]], "relaxed_in": "r²SCAN", "starting_structure": "a calculated one from the Alexandria database"}, "ground_state": {"method": "r²SCAN", "program": "our DFT code", "energy_above_hull_meV_per_atom": 21, "magnetic_order": "none"}, "run_times": {"this_property": ["Our DFT code, r²SCAN single point with Bader charges (16 atoms, 864 k-points): 22 s on 16 vCPUs (AMD EPYC)."]}}